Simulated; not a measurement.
{"formula": "Sr2IrBiN", "space_group": "P4/mmm", "property": "Bader charges", "method": {"name": "r²SCAN+rVV10, with Bader's analysis of the density", "program": "our DFT code", "known_error": "In our tests on over 100 crystals, our DFT code's and VASP's mean charges of an element differed by 0.01 e in the median, and by about 0.3 e at most, in perchlorates, where our DFT code's match a calculation with all the electrons."}, "notes": ["A Bader charge is not an oxidation state: in a salt it's usually smaller, and in an alloy it also counts how the atoms share the space.", "Our own script averages the atoms' charges, and gives any maximum of the density on a bond between two like atoms of a non-metal or metalloid to those atoms.", "Electrons between the atoms, as in an electride, count as an atom's unless the density has a maximum there.", "The values leave out spin–orbit coupling."], "values": {"mean_charges_e": {"Sr": 1.4, "Ir": -0.22, "Bi": -1.3, "N": -1.29}, "mean_basin_volumes_Å3": {"Sr": 19.1, "Ir": 28.1, "Bi": 42.7, "N": 13.5}}, "structure": {"cell": {"a": 5.74, "c": 3.721}, "sites": [["Sr", "2e", 0, 0.5, 0.5], ["Ir", "1a", 0, 0, 0], ["Bi", "1c", 0.5, 0.5, 0], ["N", "1b", 0, 0, 0.5]], "relaxed_in": "r²SCAN+rVV10", "starting_structure": "a calculated one from the Alexandria database"}, "ground_state": {"method": "r²SCAN+rVV10", "program": "our DFT code", "energy_above_hull_meV_per_atom": 67, "magnetic_order": "none"}, "run_times": {"this_property": ["Our DFT code, r²SCAN+rVV10 single point with Bader charges (5 atoms, 648 k-points): 16 s on 4 vCPUs (AMD EPYC)."]}}